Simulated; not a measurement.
{"formula": "Ca4CuAu3", "space_group": "Pmm2", "property": "relaxed structure and formation energy", "method": {"name": "r²SCAN", "program": "dft", "known_error": "On alloys and other crystals with few anions or none in our tests, it missed measured formation enthalpies by 0.05 eV per atom and volumes by 1.5% on average. Its competing phases and elements may have used any of our builds. Put on one zero, their energies agreed within 0.13 meV per atom in nine of ten, but about one magnetic run in fifty ended in another state."}, "notes": ["A learned potential took the relaxation's first steps, and DFT finished it. No distortion of lower symmetry was looked for, except any that an order of spins or orbitals brings, so the crystal may be unstable against one.", "The values with spin–orbit coupling rest on a further run, with no atom moved. All the others leave it out.", "The hull is built from a list of measured and predicted phases of these elements, in the same method. Most of those were relaxed by a learned potential and then loosely by DFT, which in a few left the potential's cell as it was.", "In our tests the cohesive energies of 22 transition metals missed by 0.4 eV per atom on average, and a compound carries its elements' errors in proportion.", "The states at the Fermi level are averaged over about 0.1 eV.", "A label such as Ca1 counts that element's sites, in the structure's order.", "The formation energy is relative to fcc Ca, fcc Cu and fcc Au.", "Our list of phases has no other structure of this formula, so none was compared."], "structure": {"cell": {"a": 4.061, "b": 4.485, "c": 10.937}, "sites": [["Ca", "1a", 0, 0, 0], ["Ca", "1b", 0, 0.5, 0.285], ["Ca", "1c", 0.5, 0, 0.5024], ["Ca", "1d", 0.5, 0.5, 0.7817], ["Cu", "1a", 0, 0, 0.7059], ["Au", "1b", 0, 0.5, 0.576], ["Au", "1c", 0.5, 0, 0.2232], ["Au", "1d", 0.5, 0.5, 0.0601]], "relaxed_in": "r²SCAN", "before_relaxation": {"source": "a calculated one from the Alexandria database", "space_group": "Pmm2", "cell": {"a": 4.168, "b": 4.437, "c": 11.09}, "sites": [["Ca", "1a", 0, 0, 0], ["Ca", "1b", 0, 0.5, 0.2854], ["Ca", "1c", 0.5, 0, 0.503], ["Ca", "1d", 0.5, 0.5, 0.7817], ["Cu", "1a", 0, 0, 0.7104], ["Au", "1b", 0, 0.5, 0.5745], ["Au", "1c", 0.5, 0, 0.2259], ["Au", "1d", 0.5, 0.5, 0.0577]]}}, "values": {"formation_energy_eV_per_atom": -0.668, "energy_above_hull_meV_per_atom": 22, "cohesive_energy_eV_per_atom": 3.48, "band_gap_eV": 0.0, "states_at_fermi_level_per_eV_per_atom": 0.59, "unenhanced_sommerfeld_coefficient_mJ_per_K2_per_mol_of_atoms": 1.39, "density_g_per_cm3": 6.79, "volume_Å3_per_atom": 24.9, "magnetic_order": "none", "formation_energy_with_spin_orbit_eV_per_atom": -0.675, "band_gap_with_spin_orbit_eV": 0.0, "states_at_fermi_level_with_spin_orbit_per_eV_per_atom": 0.57, "dimensions_of_bonding": 3, "is_polar": true, "nearest_neighbours_Å": {"Cu–Au": 2.65, "Au–Au": 2.87, "Ca–Cu": 3.01, "Ca–Au": 3.03}, "neighbours": {"Ca1": "6 Au (4 at 3.10 and 2 at 3.18 Å), 1 Cu at 3.22 Å and 6 Ca (2 at 3.84 and 4 at 3.85 Å)", "Ca2": "7 Au (4 at 3.10, 1 at 3.18 and 2 at 3.19 Å) and 6 Ca (2 at 3.84 and 4 at 3.85 Å)", "Ca3": "2 Cu at 3.01 Å, 5 Au (1 at 3.05 and 4 at 3.13 Å) and 6 Ca (2 at 3.79 and 4 at 3.85 Å)", "Ca4": "3 Au (2 at 3.03 and 1 at 3.05 Å), 4 Cu at 3.14 Å and 6 Ca (2 at 3.79 and 4 at 3.85 Å)", "Cu": "2 Au at 2.65 Å (115° apart) and 7 Ca (2 at 3.01, 4 at 3.14 and 1 at 3.22 Å)", "Au1": "2 Cu at 2.65 Å (115° apart) and 7 Ca (2 at 3.03, 4 at 3.13 and 1 at 3.18 Å)", "Au2 and Au3": "2 Au at 2.87 Å and 7 Ca at 3.05 to 3.19 Å"}, "lowest_mixture_of_other_formulas": [{"formula": "Ca5Au4", "space_group": "P2_1/c", "share_of_atoms": 0.787, "formation_energy_eV_per_atom": -0.795, "structure_is_from": "the Materials Project"}, {"formula": "CaCu5", "space_group": "P6/mmm", "share_of_atoms": 0.15, "formation_energy_eV_per_atom": -0.115, "structure_is_from": "the Materials Project"}, {"formula": "Ca3Au2", "space_group": "R-3", "share_of_atoms": 0.062, "formation_energy_eV_per_atom": -0.747, "structure_is_by_analogy": true}], "energy_above_that_mixture_meV_per_atom": 22}, "notes_on_the_results": {"notes": ["The relaxed crystal is itself among the listed phases, one from Alexandria.", "No lower state came from starting with parallel or opposed spins."]}, "run_times": {"relaxation_and_ground_state": ["The learned potential PET-MAD, first guess at the structure, which DFT may not use (8 atoms): 13 s on 4 vCPUs (AMD EPYC).", "r²SCAN single point, 11 runs (8 atoms): from 16 s (168 k-points, light settings) to 37 s (168 k-points, spin-polarised, light settings) on 4 vCPUs (AMD EPYC), summing to 5.6 min.", "r²SCAN relaxation (8 atoms, 210 k-points, 5 steps): 13 s on 16 vCPUs (AMD EPYC).", "r²SCAN single point with band energies (8 atoms, 240 k-points, bands at 225 k-points): 15 s on 16 vCPUs (AMD EPYC).", "r²SCAN single point with density of states (8 atoms, 147 k-points, 1,176-point k-mesh for the density of states): 12 s on 16 vCPUs (AMD EPYC).", "r²SCAN+SOC single point with density of states (8 atoms, 147 k-points, 1,176-point k-mesh for the density of states): 62 s on 16 vCPUs (AMD EPYC).", "Together these used 50 vCPU-minutes."]}}